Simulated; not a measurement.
{"formula": "TlNdS2", "space_group": "R-3m", "property": "infrared spectrum", "method": {"name": "r²SCAN+rVV10, from the harmonic vibrations at Γ and the Born charges, with the response to a field in r²SCAN", "program": "our DFT code", "known_error": "In our tests of r²SCAN on 200 measured infrared and Raman lines of 41 crystals, half of the frequencies were within 1.6% and nine in ten within 7%, soft ones worst, but no intensity was compared with a measurement; none of those tests used our PAW files with 4f in the core."}, "notes": ["By symmetry, the optical modes are A1g + Eg, seen in Raman spectra alone; and 2A2u + 2Eu, seen in infrared spectra alone.", "Only a few kinds of bond are examined in naming a mode's motion, so it may also stretch others.", "The lines are at their harmonic, transverse frequencies. Stability away from Γ wasn't calculated. Intensities are areas, averaged over directions and for a mole of the formula as it's written. A relative one has the largest as 100, and is null where symmetry forbids the line. Brackets give the direction of the field that is absorbed. Only the main shares of the kinetic energy are given.", "The values leave out spin–orbit coupling.", "The remaining notes are on the crystal's structure and ground state.", "Nd is calculated as trivalent, with its 4f electrons held in the core, so their moment and levels are left out. Its PAW file is pslibrary's, regenerated with an added f projector that was set by agreement with VASP.", "The gap in r²SCAN+rVV10 is typically 20 to 30% too narrow, by our tests.", "The ground state's values with spin–orbit coupling are our DFT code's without it, plus the changes that VASP finds in r²SCAN, since our DFT code can't add it with our PAW files that hold 4f electrons in the core."], "structure": {"cell": {"a": 4.145, "c": 22.288}, "sites": [["Tl", "3a", 0, 0, 0], ["Nd", "3b", 0, 0, 0.5], ["S", "6c", 0, 0, 0.2358]], "relaxed_in": "r²SCAN+rVV10", "starting_structure": "a calculated one from the Materials Project"}, "values": {"infrared_active_lines": 4, "strongest_line_cm-1": 171, "its_intensity_km_per_mol": 1384, "total_intensity_km_per_mol": 2043, "highest_polar_longitudinal_frequency_cm-1": 279, "lines": [{"frequency_cm-1": 46, "symmetry": "Eu (⊥ c)", "relative_intensity": 1, "raman_active": false, "kinetic_energy": "Tl 50%, Nd 39%"}, {"frequency_cm-1": 74, "symmetry": "A2u (∥ c)", "relative_intensity": 12, "raman_active": false, "kinetic_energy": "Tl 49%, S 28%, Nd 23%"}, {"frequency_cm-1": 171, "symmetry": "Eu (⊥ c)", "relative_intensity": 100, "raman_active": false, "kinetic_energy": "S 74%, Nd 26%", "motion": "stretches Nd–S"}, {"frequency_cm-1": 202, "symmetry": "A2u (∥ c)", "relative_intensity": 34, "raman_active": false, "kinetic_energy": "S 56%, Nd 42%", "motion": "stretches Nd–S"}, {"frequency_cm-1": 213, "symmetry": "Eg", "relative_intensity": null, "raman_active": true, "kinetic_energy": "S 100%", "motion": "stretches Nd–S"}, {"frequency_cm-1": 261, "symmetry": "A1g", "relative_intensity": null, "raman_active": true, "kinetic_energy": "S 100%"}]}, "ground_state": {"method": "r²SCAN+rVV10", "program": "our DFT code", "energy_above_hull_meV_per_atom": 0, "magnetic_order_without_4f_moments": "none"}, "notes_on_the_results": {"notes": ["The Born charges, as means over directions and each element's atoms, are 2.11 for Tl, 3.91 for Nd and −3.01 for S. A line's dipole needn't follow from the mean Born charges, since their principal values run from 1.68 to 2.97 for Tl and from 2.97 to 4.38 for Nd."]}, "run_times": {"this_property": ["Our DFT code, r²SCAN+rVV10 finite-difference Γ-point phonons with their ground state (4 atoms, 196 k-points): 33 s on 16 vCPUs (AMD EPYC).", "Our DFT code, r²SCAN DFPT permittivity and Born charges with their ground state (4 atoms, 196 k-points, 256-point k-mesh for the field's response in a reduced basis, 1,920-point k-mesh for the sum of the electric susceptibility): 2.4 min on 4 vCPUs (AMD EPYC).", "Together these used 18 vCPU-minutes."]}}